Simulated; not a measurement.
{"formula": "C8H12N6NiO2S2", "space_group": "P2_1/c", "property": "magnetic ground state among collinear orders", "method": {"name": "r²SCAN+rVV10", "program": "dft", "known_error": "On insulators without a U in our tests, it told rightly whether a magnet has a net moment or is an antiferromagnet in 124 of 135, missed measured ordered moments by 0.4 μB on average, and gave an order to 9 of 22 that really have none. Its competing phases and elements may have used any of our builds. Put on one zero, their energies agreed within 0.13 meV per atom in nine of ten, but about one magnetic run in fifty ended in another state."}, "notes": ["The moments are spins alone, and a site's is that within a sphere whose radius is about 0.4 of its atom's shortest bond.", "Without a U, the gap in r²SCAN+rVV10 of a compound with moments on an open d shell can be several times too narrow."], "caution": "Some of these results are doubtful; see the notes after them.", "structure": {"cell": {"a": 7.964, "b": 9.779, "c": 11.494, "beta": 128.73}, "sites": [["Ni", "2a", 0, 0, 0], ["C", "4e", 0.0851, 0.2026, 0.4499], ["C", "4e", 0.136, 0.0644, 0.3176], ["C", "4e", 0.2979, 0.1036, 0.7875], ["C", "4e", 0.372, 0.7347, 0.0018], ["O", "4e", 0.3081, 0.5185, 0.5633], ["N", "4e", 0.0197, 0.2028, 0.9724], ["N", "4e", 0.125, 0.0318, 0.2154], ["N", "4e", 0.1626, 0.092, 0.4383], ["H", "4e", 0.1979, 0.195, 0.7373], ["H", "4e", 0.201, 0.7127, 0.9363], ["H", "4e", 0.239, 0.0261, 0.7018], ["H", "4e", 0.3043, 0.065, 0.8794], ["H", "4e", 0.4085, 0.7193, 0.4335], ["H", "4e", 0.4644, 0.6413, 0.0557], ["S", "4e", 0.4373, 0.6478, 0.6449]], "relaxed_in": "r²SCAN+rVV10", "starting_structure": "a calculated one from the Materials Cloud three-dimensional crystals database, as copied in the data set Massive Atomic Diversity"}, "values": {"magnetic_order": "antiferromagnetic", "kind_of_order_is_decided_in_this_method": true, "net_moment_μB_per_formula_unit": 0.0, "site_moments_μB": {"Ni": [1.67, -1.67], "O": [0.04, -0.04]}, "list_of_orders": [{"order": "spins opposed in all of the Ni–Ni pairs at 7.55 Å and none at 7.94 Å", "energy_meV_per_magnetic_atom": -0.6}, {"order": "the ground state's order (spins opposed in all of the Ni–Ni pairs at 7.55 Å and all at 7.94 Å)", "energy_meV_per_magnetic_atom": -0.6}, {"order": "spins opposed in half of the Ni–Ni pairs at 7.55 Å and half at 7.94 Å", "energy_meV_per_magnetic_atom": -0.3}, {"order": "parallel spins", "energy_meV_per_magnetic_atom": 0}]}, "ground_state": {"method": "r²SCAN+rVV10", "program": "dft", "energy_above_hull_meV_per_atom": 319}, "notes_on_the_results": {"notes": ["By their coarse meshes of k-points, the list's energies can be several meV off.", "Spins are opposed in all of the Ni–Ni pairs at 7.55 Å and in all at 7.94 Å. The spins form alternating (010) layers, 4.9 Å apart. With its spins parallel, the net moment is 2.00 μB per formula unit, which counts the spin outside the spheres too. The spins lie 7.5 Å or more apart and hardly couple, so they would be paramagnetic at all but the lowest temperatures.", "This is the lowest state found from six collinear starts. The list's distances and energies, per Ni, are from rougher runs with fewer k-points, on the structure relaxed from parallel spins. With the full k-points, and relaxed only where that promised a gain, this state lies 0.6 meV per Ni below parallel spins. Relaxing this order promised next to no gain, so its structure is the one to which the parallel start relaxed. The list leaves out further states, from 0.0 up."]}}